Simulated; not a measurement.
{"formula": "Zr4TiTe8", "space_group": "C2/m", "property": "band gap", "method": {"name": "HSE06, without phonons or spin–orbit coupling", "program": "dft", "known_error": "In our tests HSE06 left no gap in two magnets that are measured to have one of about 1 eV or more."}, "notes": ["The calculation keeps the crystal's symmetry, so it could miss a gap that needs orbitals or charges to order, or atoms to pair.", "The remaining notes are on the crystal's structure and ground state.", "r²SCAN+rVV10 can give a metal moments that are too large, or that the real one lacks, and can choose the wrong order."], "values": {"band_gap_eV": 0.0}, "structure": {"cell": {"a": 13.293, "b": 7.99, "c": 9.576, "beta": 133.78}, "sites": [["Zr", "4g", 0, 0.2623, 0], ["Zr", "4i", 0.2511, 0, 0.5099], ["Ti", "2c", 0, 0, 0.5], ["Te", "4i", 0.0487, 0, 0.8366], ["Te", "4i", 0.4485, 0, 0.1686], ["Te", "8j", 0.2, 0.2558, 0.6701]], "relaxed_in": "r²SCAN+rVV10", "starting_structure": "a guess, made by putting other elements into another crystal's structure, and relaxing or resizing it with learned potentials"}, "ground_state": {"method": "r²SCAN+rVV10", "program": "dft", "energy_above_hull_meV_per_atom": 0, "band_gap_eV": 0.0, "band_gap_with_spin_orbit_eV": 0.0, "magnetic_order": "antiferromagnetic"}, "run_times": {"this_property": ["HSE06 single point with band energies (26 atoms, 18 k-points, bands at 9 k-points, spin-polarised): 57 min on 32 vCPUs (AMD EPYC).", "PBEsol+U single point, 2 runs (26 atoms, 4 k-points, spin-polarised): 15 to 19 s each on 4 vCPUs (AMD EPYC).", "PBEsol+U search for the lowest filling of the orbitals (26 atoms, 4 k-points, spin-polarised, light settings): 4.1 min on 4 vCPUs (AMD EPYC).", "HSE06 single point with band energies (26 atoms, 18 k-points, bands at 9 k-points, spin-polarised): 2.5 min on 32 vCPUs (AMD EPYC).", "Together these used 32 vCPU-hours."]}}